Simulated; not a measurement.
{"formula": "Fe0.5Mn0.5Pd", "space_group": "P4/mmm", "property": "random alloy", "of": {"alloy": "Fe1-xMnxPd", "x": 0.5}, "method": {"name": "r²SCAN on a special quasirandom cell of 64 atoms, at 0 K and without the entropy of mixing", "program": "The DFT code, and icet 4.0 for the arrangement", "known_error": "We have no test on such alloys, and in our tests on eight alloys of two metals, the mixing energy missed the measured or fitted one by 17 meV per atom on average, and by 48 in Cu–Au."}, "notes": ["In our tests on metals, r²SCAN made strong magnets' moments 14% too large on average, and gave moments to many that have no magnetic order, which can also shift a mixing energy.", "The distances are means over each shared site's 12 nearest atoms.", "r²SCAN puts the magnetic metals Cr, Fe and Co too low in energy beside many of their compounds, so one that has been made can seem unstable, most of all where that element is among its competing phases. In our tests, the formation energies of CoSb, Co₂P, Zr₂Co, HfCo₂, FeGe, FeSi and Cr₃Si lay about 0.1 to 0.2 eV per atom above measured ones, but those of Pt's alloys with Cr or Fe (CrPt₃, FePt, FePt₃ and Fe₃Pt) lay about as far below."], "structure": {"cell": {"a": 2.849, "c": 3.55}, "sites": [[{"Fe": 0.5, "Mn": 0.5}, "1a", 0, 0, 0], ["Pd", "1d", 0.5, 0.5, 0.5]], "relaxed_in": "r²SCAN", "starting_structure": "one between the relaxed FePd and MnPd, both begun in the structure of FePd, which is a calculated one from the Materials Project"}, "values": {"mixing_energy_meV_per_atom": 71.2, "interaction_parameter_eV_per_shared_site": 0.569, "formation_energy_eV_per_atom": -0.26, "net_spin_moment_μB_per_atom": 2.01, "mean_sizes_of_spin_moments_in_atomic_spheres_μB": {"Fe": 3.3, "Mn": 4.08, "Pd": 0.36}, "density_g_per_cm3": 9.32, "volume_Å3_per_atom": 14.41, "volume_above_vegards_law_percent": 1.5, "mean_nearest_neighbour_distances_Å": {"Fe–Fe": 2.72, "Fe–Mn": 2.89, "Fe–Pd": 2.69, "Mn–Mn": 2.92, "Mn–Pd": 2.68}}, "ground_state": {"method": "r²SCAN", "program": "dft", "energy_above_hull_meV_per_atom": 84}, "notes_on_the_results": {"notes": ["Among measured and predicted phases the hull is of MnPd2 (Pnma), Fe3Pd (P4/nmm) and Mn7Pd9 (I4/mmm), and lies 13 meV per atom below the end members in this structure, from which the mixing energy is taken.", "The mixing energy takes the end members on the cell's own k-points, and would be 71.4 meV per atom with them on their usual meshes. In our tests on small cells of metals, the k-points left errors of up to 4 meV per atom in the mixing energy.", "The cell's spins were started in the ferromagnetic order that was found for FePd. Another cell, which was started in MnPd's order, gave a mixing energy of 82.5 meV per atom, at x = 0.5. No other start was tried, so a lower state may exist, and a real alloy's spins may be disordered. The mixing energy is taken from each end member's own lowest state, which for MnPd is antiferromagnetic.", "The structure is the supercell's average, in FePd's symmetry, and the atoms lie up to 0.25 Å from its sites. A learned potential took the relaxation's first steps, and DFT finished it.", "The formation energy is relative to ferromagnetic bcc Fe, antiferromagnetic δ-Mn (lower in r²SCAN than its usual form) and fcc Pd (ferromagnetic in r²SCAN, unlike the real metal; the moments lower that metal by about 10 meV per Pd atom)."]}, "run_times": {"this_property": ["r²SCAN single point, 12 runs: from 6 s (2 atoms, 288 k-points, spin-polarised) to 19 s (8 atoms, 648 k-points, spin-polarised, light settings) on 4 vCPUs (AMD EPYC), summing to 2.2 min.", "r²SCAN single point (8 atoms, 648 k-points, spin-polarised, light settings): 6 s on 16 vCPUs (AMD EPYC).", "r²SCAN relaxation, 2 runs (spin-polarised): 11 s (4 atoms, 726 k-points, 5 steps) and 16 s (2 atoms, 3,042 k-points, 6 steps) on 4 vCPUs (AMD EPYC).", "r²SCAN relaxation, 3 runs (spin-polarised): from 11 s (8 atoms, 392 k-points, 6 steps) to 17 s (4 atoms, 3,888 k-points, 5 steps) on 16 vCPUs, summing to 41 s.", "r²SCAN single point, 2 runs (spin-polarised, light settings): 12 s (2 atoms, 2,592 k-points) and 19 s (4 atoms, 1,296 k-points) on 4 vCPUs (AMD EPYC).", "r²SCAN relaxation, 2 runs (4 atoms, 686 k-points, spin-polarised): 13 s (2 steps) and 46 s (9 steps) on 4 vCPUs (AMD EPYC).", "r²SCAN single point with band energies (2 atoms, 7,514 k-points, bands at 603 k-points, spin-polarised): 16 s on 4 vCPUs (AMD EPYC).", "The learned potential PET-OMat, first guess at the structure, which DFT may not use (2 atoms): 13 s on 4 vCPUs (Intel Xeon).", "r²SCAN single point, 26 runs (spin-polarised): from 4 s (2 atoms, 288 k-points) to 2.4 min (4 atoms, 1,920 k-points) on 4 vCPUs, summing to 8.2 min.", "r²SCAN single point, 3 runs (spin-polarised): from 72 s (2 atoms, 3,840 k-points) to 26 min (64 atoms, 120 k-points) on 16 vCPUs, summing to 43 min.", "r²SCAN relaxation, 7 runs (spin-polarised): from 6 s (2 atoms, 1,134 k-points, 6 steps) to 24 s (4 atoms, 576 k-points, 7 steps) on 4 vCPUs, summing to 1.8 min.", "r²SCAN relaxation, 8 runs (spin-polarised): from 9 s (4 atoms, 640 k-points, 6 steps) to 21 min (64 atoms, 48 k-points, 7 steps) on 16 vCPUs (AMD EPYC), summing to 29 min.", "r²SCAN single point with band energies (4 atoms, 3,528 k-points, bands at 328 k-points, spin-polarised): 11 s on 16 vCPUs (AMD EPYC).", "The learned potential PET-OMat, relaxations of the shaken end members, with the choice of their supercell, 2 runs (64 atoms): 19 to 23 s each on 4 vCPUs (Intel Xeon).", "icet and the learned potential PET-OMat, search for a special quasirandom structure, and its relaxation to start DFT from, 2 runs (64 atoms): 21 to 22 s each on 4 vCPUs (Intel Xeon).", "r²SCAN relaxation, unconverged (64 atoms, 48 k-points, spin-polarised, 6 steps): 13 min on 16 vCPUs (AMD EPYC).", "Together these used 24 vCPU-hours.", "Its runs, timed or not, include those on its pure end members."]}}